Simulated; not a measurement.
{"formula": "PdAlCr4S8", "space_group": "I-4m2", "property": "dielectric response", "method": {"name": "r²SCAN finite displacements for the vibrations and the Born charges, by forces and Berry phases, and PBEsol+U (U = 2.8 eV on Cr and 3.5 eV on Pd) perturbation theory for the electronic permittivity, at 0 K, in its magnetic order", "program": "dft", "known_error": "In our tests on magnetic insulators, nearly all with a U, PBEsol's electronic permittivity on its own structures was typically 17% above the measured one (17 crystals, whose mean errors ran from 5 to 40%), and in CrN, where it stood in as it does here, both permittivities were about 35% above those of one measured film, but no tested crystal had a moment on a 4d or 5d metal."}, "notes": ["The indices and the reflectance, at normal incidence, hold well below the gap and above the vibrations, and the polarisability is by Clausius and Mossotti's relation. A single permittivity is a mean over directions, and the single index and the reflectance follow from the mean electronic permittivity. The principal indices are listed lowest first, and the birefringence is their spread.", "Tensors have x along a and y in the plane of a and b, and a Born tensor is that of the atom at its site's listed position, with a row for each direction of the field. An element's sites are numbered in the structure's order.", "The listed frequencies are harmonic, at Γ and transverse, with each degenerate set given once. Stability away from Γ wasn't calculated.", "The static permittivity is for a cell that keeps its shape, so it leaves out any part from a piezoelectric strain.", "The remaining notes are on the crystal's structure and ground state.", "r²SCAN can choose the wrong magnetic order, or give one to a crystal that really has none."], "caution": "Some of these results are doubtful; see the notes after them.", "values": {"static_permittivity": 14.6, "electronic_permittivity": 12.3, "ionic_permittivity": 2.34, "refractive_index": 3.51, "principal_refractive_indices": [3.404, 3.555, 3.555], "birefringence": 0.151, "reflectance_below_the_gap": 0.309, "electronic_polarisability_Å3_per_formula_unit": 47.0, "static_permittivity_tensor": [[14.8, 0, 0], [0, 14.8, 0], [0, 0, 14.3]], "electronic_permittivity_tensor": [[12.6, 0, 0], [0, 12.6, 0], [0, 0, 11.6]], "born_charges_e": [{"site": "Pd", "mean": -0.09, "tensor": [[-0.42, 0, 0], [0, -0.42, 0], [0, 0, 0.59]]}, {"site": "Al", "mean": 3.2, "tensor": [[3.15, 0, 0], [0, 3.15, 0], [0, 0, 3.31]]}, {"site": "Cr", "mean": 1.93, "tensor": [[2.59, 0, -0.25], [0, 1.17, 0], [-1.09, 0, 2.03]]}, {"site": "S1", "mean": -1.92, "tensor": [[-2.28, 0, -0.36], [0, -1.68, 0], [-0.23, 0, -1.81]]}, {"site": "S2", "mean": -0.78, "tensor": [[-0.54, 0, 0.33], [0, -0.63, 0], [0.96, 0, -1.19]]}], "infrared_active_frequencies_cm-1": [82, 115, 137, 159, 179, 233, 242, 249, 299, 303, 315, 333, 335, 388, 391, 402, 405], "permittivity_that_each_adds": [0.1, 0.02, 0.06, 0.01, 0.04, 0.01, 0.28, 0.0, 0.2, 0.16, 0.04, 0.22, 0.2, 0.03, 0.37, 0.02, 0.59], "other_optical_frequencies_cm-1": [136, 185, 208, 229, 248, 249, 273, 313, 317, 321, 375, 417], "highest_polar_longitudinal_frequency_cm-1": 421}, "structure": {"cell": {"a": 7.176, "c": 9.675}, "sites": [["Pd", "2a", 0, 0, 0], ["Al", "2c", 0, 0.5, 0.25], ["Cr", "8i", 0.2609, 0, 0.3715], ["S", "8i", 0.2303, 0, 0.6222], ["S", "8i", 0.2793, 0, 0.1245]], "relaxed_in": "r²SCAN", "starting_structure": "a guess, made by putting other elements into another crystal's structure, and relaxing or resizing it with learned potentials"}, "ground_state": {"method": "r²SCAN", "program": "dft", "energy_above_hull_meV_per_atom": 15, "magnetic_order": "antiferromagnetic"}, "notes_on_the_results": {"notes": ["Perturbation theory here doesn't take r²SCAN with spin, so the electronic permittivity is PBEsol+U's, on the same structure. HSE06 gave no electronic permittivity. The response to a field didn't converge with the k-points of our usual mesh, and no finer one was run. So PBEsol stood in for HSE06, with a U of 2.8 eV on Cr and 3.5 eV on Pd. In our tests PBEsol+U's value was 8 to 34% above HSE06's in seven magnets, and 81% in one with a narrow gap, so it doesn't compare well with another crystal's in HSE06.", "Of the 2.34 that the ions add to the mean permittivity, 0.59 comes from the vibration at 405 cm⁻¹ (kinetic energy 55% Al and 44% S), 0.37 from that at 391 cm⁻¹ (52% S and 43% Al) and 0.28 from that at 242 cm⁻¹ (46% S, 37% Cr and 10% Pd). The lowest vibration that adds 0.1 or more is at 82 cm⁻¹ (76% Pd and 14% S), and adds 0.10. The polar vibrations' mean frequency, weighted by what each adds and taken over inverse squares, is 239 cm⁻¹.", "The lowest optical vibration's kinetic energy is 76% Pd and 14% S, and the highest one's 92% S.", "With so narrow a gap the electronic permittivity can be far off.", "For comparison, the crystal was relaxed again and calculated wholly in PBEsol, with a U of 2.8 eV on Cr and 3.5 eV on Pd. Its volume there is 1.0% smaller. Its gap on the k-mesh is then 0.45 eV. That gives a mean electronic permittivity of 12.39 and a static one of 14.3, with the lowest vibration at 80 cm⁻¹. That relaxation, and any run in PBEsol with phonons or Berry phases, count in this record's times, but not in its values.", "A separate calculation in HSE06, on the structure that is given, and free to go on to a finer k-mesh, gave a mean electronic permittivity of 9.09.", "The remaining notes are on the crystal's structure and ground state.", "The crystal's relaxation began in space group F-43m with 14 atoms in the primitive cell, and didn't keep that symmetry.", "Against the structure on which the magnetic orders were first compared, the lowest one's relaxation strains the crystal by up to 3.4% and shifts atoms by up to 0.13 Å.", "Without a U, the gap in r²SCAN of a compound with moments on an open d shell can be several times too narrow."]}, "run_times": {"this_property": ["r²SCAN finite-difference Γ-point phonons with their ground state (28 atoms, 72 k-points, spin-polarised): 8.9 min on 16 vCPUs (AMD EPYC).", "r²SCAN single point with Berry-phase polarisation, 17 runs (28 atoms, 144 k-points, spin-polarised): 23 to 97 s each on 16 vCPUs (AMD EPYC), summing to 21 min.", "HSE06 single point (28 atoms, 3×3×3 k-mesh, spin-polarised): 85 s on 16 vCPUs (AMD EPYC).", "HSE06 DFPT permittivity and Born charges with their ground state (28 atoms, 3×3×3 k-mesh, spin-polarised): 86 min on 32 vCPUs (AMD EPYC).", "PBEsol+U single point, 7 runs (28 atoms, spin-polarised): from 22 s to 48 s (both of those: 36 k-points) on 4 vCPUs (AMD EPYC), summing to 3.9 min.", "PBEsol+U single point, 2 runs (28 atoms, spin-polarised): 17 s (96 k-points) and 20 s (128 k-points) on 16 vCPUs (AMD EPYC).", "PBEsol+U search for the lowest filling of the orbitals (28 atoms, 4 k-points, spin-polarised, light settings): 12 s on 4 vCPUs (AMD EPYC).", "PBEsol+U single point with band energies, 4 runs (28 atoms, spin-polarised): from 14 s (72 k-points, bands at 3 k-points) to 42 s (96 k-points, bands at 40 k-points) on 16 vCPUs (AMD EPYC), summing to 1.9 min.", "PBEsol+U DFPT permittivity and Born charges with their ground state (28 atoms, 72 k-points, further k-points of its own for the field's response, spin-polarised): 2.8 min on 16 vCPUs (AMD EPYC).", "PBEsol+U relaxation (28 atoms, 36 k-points, spin-polarised, 7 steps): 21 s on 16 vCPUs (AMD EPYC).", "PBEsol+U DFPT Γ-point phonons, permittivity and Born charges with their ground state (28 atoms, 96 k-points, further k-points of its own for the field's response, spin-polarised): 12 min on 16 vCPUs (AMD EPYC).", "Together these used 59 vCPU-hours."]}}